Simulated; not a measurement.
{"formula": "CdS", "space_group": "R3m", "property": "band gap", "method": {"name": "HSE06, without phonons or spin–orbit coupling, but for the values that name the coupling", "program": "dft", "known_error": "In our tests on 150 semiconductors to which it gave 1 to 4 eV, HSE06 missed the measured gap by 0.3 eV on average, and was up to about 1 eV too narrow in ionic ones."}, "structure": {"cell": {"a": 4.14, "c": 40.48}, "sites": [["Cd", "3a", 0, 0, 0], ["Cd", "3a", 0, 0, 0.1667], ["Cd", "3a", 0, 0, 0.4167], ["Cd", "3a", 0, 0, 0.5833], ["S", "3a", 0, 0, 0.0626], ["S", "3a", 0, 0, 0.2293], ["S", "3a", 0, 0, 0.4794], ["S", "3a", 0, 0, 0.646]], "relaxed_in": "r²SCAN+rVV10", "starting_structure": "a calculated one from the Alexandria database"}, "values": {"band_gap_eV": 2.18, "gap_type": "direct", "valence_top_at": "Γ", "conduction_bottom_at": "Γ", "least_direct_gap_eV": 2.18, "band_gap_with_spin_orbit_eV": 2.16}, "measured": ["Measured on CdS (phase not stated): band gap 2.4 eV (bulk macrocrystals).", "Measured on CdS (P63mc): band gap 2.42 eV (bulk).", "Measured on CdS (phase not stated): band gap 2.42 eV (direct, bulk).", "Measured on CdS (P63mc): band gap 2.42 eV.", "Measured on CdS (phase not stated): band gap 2.4 eV (direct, bulk).", "Measured on CdS (P63mc): band gap 2.4 eV (295 K)."], "ground_state": {"method": "r²SCAN+rVV10", "program": "dft", "energy_above_hull_meV_per_atom": 0, "band_gap_eV": 1.56, "magnetic_order": "none"}, "notes_on_the_results": {"notes": ["The gap with spin–orbit coupling is HSE06's, less the 0.02 eV that the coupling takes from the gap in r²SCAN on this structure."]}, "run_times": {"this_property": ["HSE06 single point with band energies (8 atoms, 64 k-points, bands at 1 k-point): 31 s on 16 vCPUs (AMD EPYC).", "r²SCAN single point, 2 runs (8 atoms): 9 s (64 k-points) and 14 s (196 k-points) on 4 vCPUs (AMD EPYC).", "r²SCAN single point with band energies, 2 runs (8 atoms, 64 k-points): 7 s (bands at 3 k-points) and 13 s (bands at 41 k-points) on 4 vCPUs (AMD EPYC).", "r²SCAN+SOC single point with band energies (8 atoms, 64 k-points, with a search for the band edges over many further k-points): 20 s on 16 vCPUs (AMD EPYC).", "Together these used 16 vCPU-minutes.", "Of these, the runs added for a study of the band edges with spin–orbit coupling (methods run: r²SCAN, r²SCAN+SOC) used 8.2 vCPU-minutes.", "A calculation may also rest on runs that weren't added for it."]}}